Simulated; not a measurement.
{"formula": "RbK3(SeO4)2", "space_group": "P-3m1", "property": "band gap", "method": {"name": "HSE06, without phonons or spin–orbit coupling, but for the values that name the coupling", "program": "dft", "known_error": "In our tests on crystals other than halides to which it gave 4 to 6 eV, HSE06 missed 14 measured band gaps by 0.4 eV on average, nearly always too narrow, and 28 edges of absorption by as much, either way."}, "values": {"band_gap_eV": 5.77, "gap_type": "direct", "valence_top_at": "Γ", "conduction_bottom_at": "Γ", "least_direct_gap_eV": 5.77, "band_gap_with_spin_orbit_eV": 5.77}, "structure": {"cell": {"a": 6.026, "c": 8.307}, "sites": [["Rb", "1a", 0, 0, 0], ["K", "1b", 0, 0, 0.5], ["K", "2d", "1/3", "2/3", 0.2023], ["Se", "2d", "1/3", "2/3", 0.6982], ["O", "2d", "1/3", "2/3", 0.502], ["O", "6i", 0.1852, 0.8148, 0.7686]], "relaxed_in": "r²SCAN", "starting_structure": "a calculated one, made by putting other elements into a structure from the Materials Project or the Crystallography Open Database and relaxing it with the learned potential PET-OMat"}, "ground_state": {"method": "r²SCAN", "program": "dft", "energy_above_hull_meV_per_atom": 40, "band_gap_eV": 4.6, "magnetic_order": "none"}, "notes_on_the_results": {"notes": ["Spin–orbit coupling doesn't change the gap in r²SCAN on this structure, and so is taken not to change HSE06's."]}, "run_times": {"this_property": ["HSE06 single point with band energies (14 atoms, 18 k-points, bands at 2 k-points): 14 s on 16 vCPUs (Intel Xeon).", "r²SCAN+SOC single point with band energies (14 atoms, 36 k-points, with a search for the band edges over many further k-points): 8 s on 16 vCPUs (AMD EPYC).", "Together these used 5.9 vCPU-minutes.", "Of these, the runs added for a study of the band edges with spin–orbit coupling (methods run: r²SCAN+SOC) used 2.1 vCPU-minutes.", "A calculation may also rest on runs that weren't added for it."]}}